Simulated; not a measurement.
{"formula": "ErNiSi3", "space_group": "Cmmm", "property": "plasma frequency and Fermi velocity", "method": {"name": "r²SCAN", "program": "Our DFT code and BoltzTraP2 26.3.1", "known_error": "In our tests on 28 metals, its plasma frequencies missed the measured ones by 13% in the median and were mostly too high, most of all in the magnets Fe and FeSn, at 1.7 and 2.6 times the measured."}, "notes": ["BoltzTraP2 interpolated the bands from 1584 irreducible k-points. The sums over the Fermi surface are at 300 K, without spin–orbit coupling. The plasma frequency is Drude's, unscreened. All electrons are taken to have one mean free path λ, which isn't calculated. Correlations that make electrons heavier are left out.", "The remaining notes are on the crystal's structure and ground state.", "Er is calculated as trivalent, with its 4f electrons held in the core, so their moment and levels are left out. Its PAW file is pslibrary's, regenerated with an added f projector that was set by agreement with VASP."], "structure": {"cell": {"a": 3.899, "b": 20.847, "c": 3.918}, "sites": [["Er", "4i", 0, 0.1688, 0], ["Ni", "4j", 0, 0.3894, 0.5], ["Si", "4i", 0, 0.4436, 0], ["Si", "4j", 0, 0.0565, 0.5], ["Si", "4j", 0, 0.2822, 0.5]], "relaxed_in": "r²SCAN", "starting_structure": "a measured one from the Crystallography Open Database"}, "values": {"plasma_frequency_eV": 4.3, "rms_fermi_velocity_1e5_m_per_s": 7.08, "resistivity_times_mean_free_path_1e-16_ohm_m2": 19.9, "lowest_plasma_frequency_eV": 2.69, "highest_plasma_frequency_eV": 5.05, "resistivity_times_mean_free_path_along_best_axis_1e-16_ohm_m2": 15.0, "resistivity_times_mean_free_path_along_worst_axis_1e-16_ohm_m2": 47.3}, "ground_state": {"method": "r²SCAN", "program": "our DFT code", "energy_above_hull_meV_per_atom": 0, "magnetic_order_without_4f_moments": "none"}, "notes_on_the_results": {"notes": ["The plasma frequency is 5.05 eV along a, 4.77 along c and 2.69 along b, with a root mean square of 4.30.", "The resistivity times λ is 15.0 × 10⁻¹⁶ Ω m² along a, 15.8 along c and 47.3 along b, with a harmonic mean of 19.9."]}, "run_times": {"this_property": ["Our DFT code, r²SCAN single point with band energies, 7 runs (10 atoms, 280 k-points): from 7 s (bands at 96 k-points) to 45 s (bands at 1,584 k-points) on 16 vCPUs (AMD EPYC), summing to 1.8 min.", "BoltzTraP2, band interpolation and Boltzmann transport, 4 runs (10 atoms, 5 bands): from 5 s (585 irreducible k-points) to 14 s (1,584 irreducible k-points) on 4 vCPUs (Intel Xeon), summing to 31 s.", "Together these used 31 vCPU-minutes."]}}